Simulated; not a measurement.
{"formula": "Sr3BiP", "space_group": "Pm-3m", "property": "effective masses", "method": {"name": "r²SCAN+rVV10 without spin–orbit coupling or phonons, as the bare bands' conductivity masses, averaged over each edge's carriers at 300 K", "program": "The DFT code and BoltzTraP2 26.3.1", "known_error": "In our tests on two lead chalcogenides, of whose gaps spin–orbit coupling takes much, masses without it were about four times the measured ones or more."}, "notes": ["The distance to the next band is the least at one k-point, among the states within 0.1 eV of the edge.", "A density-of-states mass gives the effective density of states at 300 K, and can lie under the conductivity mass where a band isn't parabolic.", "Spin–orbit coupling splits a degenerate valence top, and in our tests on nine cubic crystals made the holes' density-of-states mass 1.8 times lighter.", "The remaining notes are on the crystal's structure and ground state.", "Without spin–orbit coupling, the gap in r²SCAN+rVV10 of a compound of Pb, Bi or Po can be far wider than the real one, as it is in PbTe and Bi₂Te₃.", "With spin–orbit coupling a gap in r²SCAN+rVV10 is usually too narrow, so it needn't be nearer the real one than the gap without."], "caution": "Some of these results are doubtful; see the notes after them.", "values": {"electron_mass_mₑ": 0.068, "electron_density_of_states_mass_mₑ": 0.058, "effective_density_of_conduction_states_at_300_K_per_cm3": 3.5e+17, "conduction_bottom_at": "Γ", "distance_to_the_next_conduction_band_eV": 0.5, "hole_mass_mₑ": 0.33, "hole_density_of_states_mass_mₑ": 0.57, "effective_density_of_valence_states_at_300_K_per_cm3": 1.1e+19, "valence_top_at": "Γ", "distance_to_the_next_valence_band_eV": 0.0}, "structure": {"cell": {"a": 5.73}, "sites": [["Sr", "3c", 0, 0.5, 0.5], ["Bi", "1a", 0, 0, 0], ["P", "1b", 0.5, 0.5, 0.5]], "relaxed_in": "r²SCAN+rVV10", "starting_structure": "a calculated one from the Materials Project"}, "ground_state": {"method": "r²SCAN+rVV10", "program": "dft", "energy_above_hull_meV_per_atom": 116, "magnetic_order": "none"}, "notes_on_the_results": {"notes": ["Spin–orbit coupling, which is left out, takes much of HSE06's gap, so the real masses may be far from these, and even several times lighter.", "Three bands meet at the valence top, to within 5 meV.", "With spin–orbit coupling HSE06 leaves little or no gap, so the real crystal may be a semimetal without these band edges.", "The remaining notes are on the crystal's structure and ground state.", "The crystal lies 116 meV per atom above another structure of this formula, one built by analogy with a form of Ca₃BiP, in space group Pnma."]}, "run_times": {"this_property": ["r²SCAN+rVV10 single point with band energies, 4 runs (5 atoms, 128 k-points): from 7 s (bands at 20 k-points) to 8 s (bands at 33 k-points) on 4 vCPUs (AMD EPYC), summing to 29 s.", "r²SCAN+rVV10 single point with band energies, 2 runs (5 atoms, 128 k-points, bands at 320 k-points): 5 to 6 s each on 16 vCPUs (AMD EPYC).", "BoltzTraP2, band interpolation and Boltzmann transport (5 atoms, 4 bands, 65 irreducible k-points): 7 s on 4 vCPUs (AMD EPYC).", "Together these used 5.3 vCPU-minutes."]}}